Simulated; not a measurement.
{"formula": "Na3CeSc2S6", "space_group": "C2/m", "property": "orbital make-up of the electronic states", "method": {"name": "r²SCAN, with Löwdin's projections of the states", "program": "our DFT code", "known_error": "In our tests on 61 crystals, our DFT code and VASP agreed within 0.05 eV on a centre and 1 point on a share nine times in ten, but another choice of orbitals often changes a share by 10 to 60% of itself, and typically moves a centre by 0.1 eV, or by 0.3 for an early metal's d and 0.7 for a metal's p."}, "notes": ["Our DFT code projects the states on free atoms' orbitals, made orthogonal by Löwdin's method, and our own script averages over energy, so counts and shares are approximate.", "A shell's centre is the mean energy of the middle 80% of its filled states, over all its element's atoms, and its marks are the means around their 10% and 90% points. Its count includes its share of the bonds, so a formally empty shell has one too.", "The shares of the highest filled and the lowest empty state are means over any states that are degenerate with them. Those within 0.3 eV can differ, since a flatter band nearby can outweigh that state.", "The rest of the states lies in shells that aren't named, such as most elements' outer s, or in no orbital, as between the atoms. Most metals' empty p shells aren't projected on, so their neighbours' counts and shares take in part of that weight.", "The d shells of Ce and Sc are wide enough to take in part of the neighbours' states, so their weight in the filled states can be too high.", "These states are calculated without spin–orbit coupling, which would split Ce 4f.", "The remaining notes are on the crystal's structure and ground state.", "r²SCAN leaves the 4f electron of trivalent Ce at the Fermi level, which can make an insulator a metal. A partly filled 4f shell has several states in r²SCAN, and a calculation can end in one that is up to 0.1 eV per atom above the lowest.", "Beside the open 4f shell of trivalent Ce, Eu or Yb, the gap in r²SCAN usually opens at the 4f levels, and was 4 to 8 times too narrow in our tests on five oxides.", "r²SCAN can choose the wrong magnetic order, or give one to a crystal that really has none."], "caution": "The crystal's structure or ground state is in some doubt; see the notes after the results.", "structure": {"cell": {"a": 6.757, "b": 11.711, "c": 6.971, "beta": 109.01}, "sites": [["Na", "2a", 0, 0, 0], ["Na", "4g", 0, 0.3359, 0], ["Ce", "2d", 0, 0.5, 0.5], ["Sc", "4h", 0, 0.1674, 0.5], ["S", "4i", 0.2191, 0, 0.7233], ["S", "8j", 0.2523, 0.3222, 0.7219]], "relaxed_in": "r²SCAN", "starting_structure": "a calculated one from the Alexandria database"}, "values": {"filled_shells": {"Ce 5d": {"electrons_per_atom": 1.8, "centre_eV": null, "lower_mark_eV": null, "upper_mark_eV": -3.0}, "Ce 4f": {"electrons_per_atom": 1.2, "centre_eV": -0.36, "lower_mark_eV": -2.8, "upper_mark_eV": 0.0}, "Sc 3d": {"electrons_per_atom": 1.5, "centre_eV": null, "lower_mark_eV": null, "upper_mark_eV": -2.9}, "S 3p": {"electrons_per_atom": 4.9, "centre_eV": -3.55, "lower_mark_eV": -4.8, "upper_mark_eV": -2.5}}, "shares_within_0.3_eV_of_the_valence_band_top_percent": {"Ce 4f": 98, "Sc 3d": 1}, "shares_within_0.3_eV_of_the_conduction_band_bottom_percent": {"Sc 3d": 60, "Ce 5d": 18, "S 3p": 7, "Ce 4f": 6, "the rest": 9}, "shares_of_the_highest_filled_state_percent": {"Ce 4f": 100}, "shares_of_the_lowest_empty_state_percent": {"Sc 3d": 61, "Ce 5d": 22, "S 3p": 6, "the rest": 11}, "other_spins_edge_below_the_valence_band_top_eV": 1.96, "other_spins_edge_above_the_conduction_band_bottom_eV": 0.05, "top_and_bottom_have_opposite_spins": false}, "ground_state": {"method": "r²SCAN", "program": "our DFT code", "energy_above_hull_meV_per_atom": 24, "magnetic_order": "ferromagnetic", "kind_of_order_is_decided_in_this_method": false}, "notes_on_the_results": {"notes": ["Part of Ce 5d lies far down, among the s bands, which pull its lower mark down to −13.3 eV, and can pull its centre too, which comes out at −5.17 eV, so neither is given as a value.", "Part of Sc 3d lies far down, among the s bands, which pull its lower mark down to −10.0 eV, and can pull its centre too, which comes out at −4.06 eV, so neither is given as a value.", "Energies are from the valence-band top, and states are counted down to −12 eV, or −17 for Ce 5d, Sc 3d and S 3p. A shell may have gaps between its marks, so its centre is a mean and needn't be a level. Weight in a distant band can pull a mark far out, and the centre too.", "The remaining notes are on the crystal's structure and ground state.", "The magnetic order is undecided, since the lowest states are too close to rank with confidence."]}, "run_times": {"this_property": ["Our DFT code, r²SCAN single point with density of states (12 atoms, 5×5×5 k-mesh, 900-point k-mesh for the density of states, spin-polarised): 2.1 min on 16 vCPUs (Intel Xeon)."]}}